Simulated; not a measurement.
{"formula": "BaScZn4", "space_group": "P6/mmm", "property": "electric field gradients and quadrupole couplings", "method": {"name": "r²SCAN", "program": "dft", "known_error": "In our tests on 74 crystals, 83 quadrupole couplings of various elements lay typically 10% from the measured ones, and within 25% four times in five, though small ones can be far off."}, "notes": ["The gradients are for atoms at rest. Vzz is the tensor's principal value of largest size. A coupling is the size of eQVzz/h, for the isotope's tabulated quadrupole moment Q (Stone, IAEA, INDC(NDS)-0833, 2021)."], "caution": "Some of these results are doubtful; see the notes after them.", "structure": {"cell": {"a": 4.441, "c": 7.823}, "sites": [["Ba", "1a", 0, 0, 0], ["Sc", "1b", 0, 0, 0.5], ["Zn", "4h", "1/3", "2/3", 0.326]], "relaxed_in": "r²SCAN", "starting_structure": "a guess, made by putting other elements into another crystal's structure, and relaxing or resizing it with learned potentials"}, "values": {"sites": {"Ba": {"Vzz_1e21_V_per_m2": -16.0, "asymmetry": 0.0, "isotope": "137Ba", "quadrupole_coupling_size_MHz": 91.3, "highest_NQR_line_MHz": 45.7}, "Sc": {"Vzz_1e21_V_per_m2": 1.2, "asymmetry": 0.0, "Vzz_axis": "along c", "isotope": "45Sc", "quadrupole_coupling_size_MHz": 6.38, "highest_NQR_line_MHz": 1.37}, "Zn": {"Vzz_1e21_V_per_m2": 5.65, "asymmetry": 0.0, "isotope": "67Zn", "quadrupole_coupling_size_MHz": 16.7, "highest_NQR_line_MHz": 5.0}}}, "ground_state": {"method": "r²SCAN", "program": "dft", "energy_above_hull_meV_per_atom": 0, "magnetic_order": "none"}, "notes_on_the_results": {"notes": ["At Ba and Zn, a coarser mesh of k-points may change the gradient by up to a quarter, or by 0.04 × 10²¹ V/m² where it is small."]}, "run_times": {"this_property": ["r²SCAN single point with electric field gradients (6 atoms, 3,971 k-points): 9 s on 16 vCPUs (AMD EPYC).", "r²SCAN single point with electric field gradients (6 atoms, 1,568 k-points): 14 s on 4 vCPUs (AMD EPYC).", "Together these used 3.3 vCPU-minutes."]}}